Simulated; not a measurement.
{"formula": "Mg5Sb4", "space_group": "Cmce", "property": "relaxed structure and formation energy", "method": {"name": "r²SCAN", "program": "dft", "known_error": "On compounds other than oxides and halides in our tests, it missed measured formation enthalpies by 0.06 eV per atom and volumes by 1.6% on average. Its competing phases and elements may have used any of our builds. Put on one zero, their energies agreed within 0.13 meV per atom in nine of ten, but about one magnetic run in fifty ended in another state."}, "notes": ["A learned potential took the relaxation's first steps, and DFT finished it. No distortion of lower symmetry was looked for, except any that an order of spins or orbitals brings, so the crystal may be unstable against one.", "The values with spin–orbit coupling rest on a further run, with no atom moved. All the others leave it out.", "The hull is built from a list of measured and predicted phases of these elements, in the same method. Most of those were relaxed by a learned potential and then loosely by DFT, which in a few left the potential's cell as it was.", "The states at the Fermi level are averaged over about 0.1 eV.", "A label such as Mg1 counts that element's sites, in the structure's order.", "The formation energy is relative to hcp Mg and rhombohedral Sb."], "caution": "Some of these results are doubtful; see the notes after them.", "structure": {"cell": {"a": 15.671, "b": 7.242, "c": 7.881}, "sites": [["Mg", "4a", 0, 0, 0], ["Mg", "16g", 0.1486, 0.155, 0.3317], ["Sb", "8d", 0.201, 0, 0], ["Sb", "8f", 0, 0.1308, 0.6414]], "relaxed_in": "r²SCAN", "before_relaxation": {"source": "a guess, made by putting other elements into another crystal's structure, and relaxing or resizing it with learned potentials", "space_group": "Cmce", "cell": {"a": 15.698, "b": 7.424, "c": 7.691}, "sites": [["Mg", "4a", 0, 0, 0], ["Mg", "16g", 0.1482, 0.1616, 0.3362], ["Sb", "8d", 0.2023, 0, 0], ["Sb", "8f", 0, 0.132, 0.6387]]}}, "values": {"formation_energy_eV_per_atom": -0.321, "energy_above_hull_meV_per_atom": 158, "cohesive_energy_eV_per_atom": 2.4, "band_gap_eV": 0.0, "states_at_fermi_level_per_eV_per_atom": 0.21, "unenhanced_sommerfeld_coefficient_mJ_per_K2_per_mol_of_atoms": 0.5, "density_g_per_cm3": 4.52, "volume_Å3_per_atom": 24.85, "magnetic_order": "none", "formation_energy_with_spin_orbit_eV_per_atom": -0.321, "band_gap_with_spin_orbit_eV": 0.0, "states_at_fermi_level_with_spin_orbit_per_eV_per_atom": 0.22, "dimensions_of_bonding": 3, "is_polar": false, "nearest_neighbours_Å": {"Mg–Sb": 2.9}, "neighbours": {"Mg1": "6 Sb (2 at 2.90, 2 at 2.98 and 2 at 3.15 Å) [octahedron, angles 86 to 94°]", "Mg2": "6 Sb at 2.93 to 3.38 Å and 2 Mg at 3.43 and 3.48 Å", "Sb1": "7 Mg at 2.93 to 3.15 Å", "Sb2": "8 Mg at 2.90 to 3.38 Å and 1 Sb at 2.93 Å"}, "lowest_mixture_of_other_formulas": [{"formula": "Mg3Sb2", "space_group": "Ia-3", "share_of_atoms": 0.926, "formation_energy_eV_per_atom": -0.517, "structure_is_from": "the Materials Project"}, {"formula": "Sb", "share_of_atoms": 0.074}], "energy_above_that_mixture_meV_per_atom": 158}, "notes_on_the_results": {"notes": ["Another structure of this formula, one built by analogy with a form of Ba₅Sb₄, in space group Pnma, lies 99 meV per atom below the crystal. That structure has a formation energy of −0.420 eV per atom and 28.8 Å³ per atom, and is listed with 36 atoms in its primitive cell. On its own mesh of k-points, that structure's gap is 1.3 eV in r²SCAN.", "The Mg₃Sb₂ in the mixture lies 21 meV per atom below its usual form, which is in space group P-3m1 (COD 1539534).", "The relaxed crystal is itself among the listed phases, one built by analogy with a form of Ba₅Sb₄.", "No moments survive from a start with parallel spins.", "It has no gap, as the valence and conduction bands overlap, by at least 0.48 eV.", "With spin–orbit coupling it has no gap, as the valence and conduction bands overlap by at least 0.46 eV. Without it there is none, as they overlap by at least 0.48 eV. The two overlaps come from different k-points, so a change in them needn't all be the coupling's."]}, "run_times": {"relaxation_and_ground_state": ["The learned potential PET-MAD, first guess at the structure, which DFT may not use (18 atoms): 19 s on 4 vCPUs (AMD EPYC).", "r²SCAN single point, 2 runs (18 atoms): 15 s (90 k-points, light settings) and 21 s (24 k-points, spin-polarised) on 4 vCPUs (AMD EPYC).", "r²SCAN single point, 2 runs (18 atoms): 12 s (90 k-points, spin-polarised, light settings) and 17 s (240 k-points) on 16 vCPUs (AMD EPYC).", "r²SCAN relaxation (18 atoms, 96 k-points, 8 steps): 22 s on 16 vCPUs (AMD EPYC).", "r²SCAN single point with band energies, 3 runs (18 atoms, 96 k-points): from 12 s (bands at 36 k-points) to 33 s (bands at 122 k-points) on 16 vCPUs (AMD EPYC), summing to 58 s.", "r²SCAN single point with density of states (18 atoms, 48 k-points, 384-point k-mesh for the density of states): 13 s on 16 vCPUs (AMD EPYC).", "r²SCAN+SOC single point with density of states (18 atoms, 48 k-points, 384-point k-mesh for the density of states): 58 s on 16 vCPUs (AMD EPYC).", "r²SCAN+SOC single point with band energies (18 atoms, 48 k-points, bands at 13 k-points): 24 s on 16 vCPUs (AMD EPYC).", "Together these used 58 vCPU-minutes."]}}